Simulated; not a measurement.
{"formula": "Cd0.233Sr0.767CN2", "space_group": "R-3m", "property": "random alloy", "of": {"alloy": "Cd1-xSrxCN2", "x": 0.767}, "method": {"name": "r²SCAN on a special quasirandom cell of 120 atoms, at 0 K and without the entropy of mixing; the gap is HSE06's without spin–orbit coupling, self-consistent on one k-point, plus what a dense mesh adds in the end members, and with degenerate band edges averaged", "program": "The DFT code, and icet 4.0 for the arrangement", "known_error": "In our tests on crystals other than halides to which it gave 4 to 6 eV, HSE06 missed 14 measured band gaps by 0.4 eV on average, nearly always too narrow, and 28 edges of absorption by as much, either way."}, "notes": ["The distances are means over each shared site's 6 nearest atoms.", "Coordinates of k are in the reciprocal axes of the conventional cell."], "structure": {"cell": {"a": 3.864, "c": 14.96}, "sites": [[{"Cd": 0.233, "Sr": 0.767}, "3a", 0, 0, 0], ["C", "3b", 0, 0, 0.5], ["N", "6c", 0, 0, 0.4182]], "relaxed_in": "r²SCAN", "starting_structure": "one between the relaxed CdCN2 and SrCN2, both begun in the structure of CdCN2, which is a measured one from the Crystallography Open Database"}, "values": {"band_gap_eV": 4.17, "band_gap_with_spin_orbit_eV": 4.16, "gap_type": null, "bowing_at_this_x_eV": null, "end_members_gaps_in_this_structure_eV": {"CdCN2": 3.63, "SrCN2": 4.38}, "mixing_energy_meV_per_atom": 10.7, "interaction_parameter_eV_per_shared_site": 0.24, "formation_energy_eV_per_atom": -0.747, "density_g_per_cm3": 3.44, "volume_Å3_per_atom": 16.12, "volume_above_vegards_law_percent": -0.5, "mean_nearest_neighbour_distances_Å": {"Cd–N": 2.42, "Sr–N": 2.61}}, "ground_state": {"method": "r²SCAN", "program": "dft", "energy_above_hull_meV_per_atom": 11}, "notes_on_the_results": {"notes": ["The valence top has only 43% of its weight at zone-boundary point k = (0, 0, 1.5), unlike an end member's, so the gap counts as neither direct nor indirect. It may be narrower in a larger cell.", "The bowing has no value, since a band edge is unlike the end members'. Taken as they stand, the gaps would give 1.31 eV.", "That figure is of the gap from zone-boundary point k = (0, 0, 1.5) to Γ, which is 4.47 eV in CdCN2 and 4.38 in SrCN2.", "The structure is the supercell's average, in CdCN2's symmetry, and the atoms lie up to 0.30 Å from its sites. A learned potential took the relaxation's first steps, and DFT finished it.", "The formation energy is relative to fcc Sr (ferromagnetic in r²SCAN, unlike the real metal; the moments lower that metal by about 8 meV per Sr atom), hcp Cd, graphite and N₂ molecules."]}, "run_times": {"this_property": ["r²SCAN single point, 2 runs (4 atoms): 4 s (864 k-points) and 5 s (196 k-points, spin-polarised) on 4 vCPUs.", "r²SCAN relaxation (4 atoms, 196 k-points, 5 steps): 5 s on 4 vCPUs (Intel Xeon 6975P-C).", "r²SCAN single point with band energies, 3 runs (4 atoms, 196 k-points): from 6 s (bands at 21 k-points) to 8 s (bands at 150 k-points) on 4 vCPUs (Intel Xeon), summing to 20 s.", "The learned potential PET-MAD, first guess at the structure, which DFT may not use (4 atoms): 13 s on 4 vCPUs (AMD EPYC).", "r²SCAN single point, 4 runs (4 atoms): from 7 s (196 k-points, spin-polarised) to 8 s (240 k-points) on 4 vCPUs (Intel Xeon), summing to 30 s.", "r²SCAN relaxation (4 atoms, 196 k-points, 6 steps): 11 s on 4 vCPUs (Intel Xeon).", "r²SCAN relaxation (120 atoms, 2×2×2 k-mesh, 5 steps): 49 s on 16 vCPUs (AMD EPYC).", "r²SCAN single point with band energies, 5 runs (4 atoms): from 5 s (196 k-points, bands at 15 k-points) to 8 s (196 k-points, bands at 99 k-points) on 4 vCPUs (Intel Xeon), summing to 29 s.", "r²SCAN single point with band energies (120 atoms, 1 k-point, bands at 8 k-points): 79 s on 16 vCPUs (Intel Xeon).", "The learned potential PET-MAD, relaxations of the shaken end members, with the choice of their supercell (120 atoms): 2.2 min on 4 vCPUs (AMD EPYC).", "HSE06 single point with band energies, 4 runs (4 atoms, bands at 5 k-points): from 5 s (196 k-points) to 16 s (30 k-points) on 16 vCPUs, summing to 34 s.", "icet and the learned potential PET-MAD, search for a special quasirandom structure, and its relaxation to start DFT from (120 atoms): 63 s on 4 vCPUs (AMD EPYC).", "r²SCAN+SOC single point with band energies, 2 runs (4 atoms, 30 k-points, bands at 5 k-points): 7 s each on 4 vCPUs (Intel Xeon).", "HSE06 single point with unfolded bands (120 atoms, 1 k-point, bands at 3 k-points): 10 min on 16 vCPUs (AMD EPYC).", "Together these used 3.8 vCPU-hours.", "Its runs, timed or not, include those on its pure end members."]}}